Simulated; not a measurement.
{"formula": "SrSnSe2", "space_group": "Cm", "property": "infrared spectrum", "method": {"name": "r²SCAN+rVV10, from the harmonic vibrations at Γ and the Born charges, with the response to a field in r²SCAN", "program": "dft", "known_error": "In our tests of r²SCAN on 200 measured infrared and Raman lines of 41 crystals, half of the frequencies were within 1.6% and nine in ten within 7%, soft ones worst, but no intensity was compared with a measurement."}, "notes": ["By symmetry, the optical modes are 6A′ + 3A″, seen in both Raman and infrared spectra.", "Only a few kinds of bond are examined in naming a mode's motion, so it may also stretch others.", "The lines are at their harmonic, transverse frequencies, and a negative one is imaginary. Stability away from Γ wasn't calculated. Intensities are areas, averaged over directions and for a mole of the formula as it's written. A relative one has the largest as 100. Brackets give the direction of the field that is absorbed. Only the main shares of the kinetic energy are given.", "The values leave out spin–orbit coupling."], "caution": "Some of these results are doubtful; see the notes after them.", "structure": {"cell": {"a": 6.189, "b": 6.137, "c": 6.192, "beta": 89.62}, "sites": [["Sr", "2a", 0, 0, 0], ["Sn", "2a", 0.4827, 0, 0.5201], ["Se", "2a", 0.0305, 0, 0.5023], ["Se", "2a", 0.4986, 0, 0.9703]], "relaxed_in": "r²SCAN+rVV10", "starting_structure": "a calculated one from the Alexandria database"}, "values": {"infrared_active_lines": 9, "strongest_line_cm-1": null, "as_calculated_for_the_unstable_structure": {"strongest_line_cm-1": null, "its_intensity_km_per_mol": null, "total_intensity_km_per_mol": 1415, "highest_polar_longitudinal_frequency_cm-1": 189, "lines": [{"frequency_cm-1": -29, "symmetry": "A″ (∥ b)", "relative_intensity": 100, "raman_active": true, "kinetic_energy": "Se 64%, Sn 36%", "motion": "stretches Sn–Se"}, {"frequency_cm-1": 54, "symmetry": "A′ (⊥ b)", "relative_intensity": 0, "raman_active": true, "kinetic_energy": "Se 43%, Sr 32%, Sn 25%"}, {"frequency_cm-1": 55, "symmetry": "A″ (∥ b)", "relative_intensity": 0, "raman_active": true, "kinetic_energy": "Se 37%, Sr 32%, Sn 32%"}, {"frequency_cm-1": 83, "symmetry": "A′ (⊥ b)", "relative_intensity": 6, "raman_active": true, "kinetic_energy": "Se 45%, Sr 37%, Sn 18%"}, {"frequency_cm-1": 102, "symmetry": "A′ (⊥ b)", "relative_intensity": 67, "raman_active": true, "kinetic_energy": "Se 56%, Sn 43%", "motion": "stretches Sn–Se"}, {"frequency_cm-1": 116, "symmetry": "A′ (⊥ b)", "relative_intensity": 51, "raman_active": true, "kinetic_energy": "Se 51%, Sn 47%", "motion": "stretches Sn–Se"}, {"frequency_cm-1": 153, "symmetry": "A′ (⊥ b)", "relative_intensity": 26, "raman_active": true, "kinetic_energy": "Se 56%, Sr 43%"}, {"frequency_cm-1": 161, "symmetry": "A′ (⊥ b)", "relative_intensity": 23, "raman_active": true, "kinetic_energy": "Se 61%, Sr 37%"}, {"frequency_cm-1": 162, "symmetry": "A″ (∥ b)", "relative_intensity": 24, "raman_active": true, "kinetic_energy": "Se 56%, Sr 44%"}]}}, "ground_state": {"method": "r²SCAN+rVV10", "program": "dft", "energy_above_hull_meV_per_atom": 18, "magnetic_order": "none"}, "notes_on_the_results": {"notes": ["The mode at 29i cm⁻¹ would give the strongest line if its frequency were real. No line or strength counts as a value, since the structure is unstable.", "The Born charges, as means over directions and each element's atoms, are 2.20 for Sr, 4.05 for Sn and −3.12 for Se. A line's dipole needn't follow from the mean Born charges, since their principal values run from −4.94 to −1.70 for Se.", "An imaginary frequency means that in r²SCAN+rVV10 the crystal would distort along that vibration. Moving the atoms along the vibration at 29i cm⁻¹ would lower the space group to P1.", "The remaining notes are on the crystal's structure and ground state.", "At its size, the gap in r²SCAN+rVV10 is typically 20 to 40% too narrow, by our tests, and can be under half the real one."]}, "run_times": {"this_property": ["r²SCAN+rVV10 finite-difference Γ-point phonons with their ground state, 2 runs (4 atoms): 42 s (300 k-points) and 2.8 min (1,280 k-points) on 16 vCPUs (AMD EPYC).", "r²SCAN DFPT permittivity and Born charges with their ground state (4 atoms, 300 k-points, 2,025-point k-mesh for the density and further k-points of its own for the field's response): 2.5 min on 16 vCPUs (AMD EPYC).", "Together these used 96 vCPU-minutes."]}}